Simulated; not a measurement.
{"formula": "Ba3FeSb2O6", "space_group": "C2/m", "property": "relaxed structure and formation energy", "method": {"name": "r²SCAN+U (U = 2.5 eV on Fe)", "program": "dft", "known_error": "On oxides and halides with a U in our tests, it missed measured formation enthalpies by 0.03 eV per atom and volumes by 1% on average. Its competing phases and elements may have used one too. Put on one zero, their energies agreed within 0.13 meV per atom in nine of ten, but about one magnetic run in fifty ended in another state."}, "notes": ["A learned potential took the relaxation's first steps, and DFT finished it. No distortion of lower symmetry was looked for, except any that an order of spins or orbitals brings, so the crystal may be unstable against one.", "The values with spin–orbit coupling rest on a further run, with no atom moved and the spins started along c. All the others leave it out.", "The hull is built from a list of measured and predicted phases of these elements, in the same method. Most of those were relaxed by a learned potential and then loosely by DFT, which in a few left the potential's cell as it was.", "The energies of the metals with a U, and of O₂, F₂ and Cl₂, each have a shift that is fitted to measured formation enthalpies.", "The states at the Fermi level are averaged over about 0.1 eV.", "A label such as Ba1 counts that element's sites, in the structure's order.", "The formation energy is relative to bcc Ba, Fe's fitted energy, rhombohedral Sb and O₂'s fitted energy.", "Our list of phases has no other structure of this formula, so none was compared.", "r²SCAN+U can choose the wrong magnetic order, or give one to a crystal that really has none.", "With a U, an order of the d orbitals can distort a crystal far more than it really does."], "caution": "Some of these results are doubtful; see the notes after them.", "values": {"formation_energy_eV_per_atom": -2.133, "energy_above_hull_meV_per_atom": 140, "band_gap_eV": 0.0, "states_at_fermi_level_per_eV_per_atom": 0.19, "unenhanced_sommerfeld_coefficient_mJ_per_K2_per_mol_of_atoms": 0.45, "density_g_per_cm3": 6.42, "volume_Å3_per_atom": 17.39, "magnetic_order": "antiferromagnetic", "kind_of_order_is_decided_in_this_method": true, "net_moment_μB_per_formula_unit": 0.0, "formation_energy_with_spin_orbit_eV_per_atom": -2.129, "band_gap_with_spin_orbit_eV": 0.0, "states_at_fermi_level_with_spin_orbit_per_eV_per_atom": 0.19, "dimensions_of_bonding": 3, "is_polar": false, "nearest_neighbours_Å": {"Sb–O": 2.01, "Fe–O": 2.05, "Ba–O": 2.79}, "neighbours": {"Ba1": "6 O (4 at 2.81 and 2 at 2.85 Å)", "Ba2": "9 O at 2.79 to 2.97 Å", "Fe": "6 O (2 at 2.05 and 4 at 2.22 Å) [FeO₆ octahedron]", "Sb": "3 O (2 at 2.01 and 1 at 2.04 Å) [SbO₃ trigonal pyramid]", "O1": "1 Sb at 2.04 Å, 1 Fe at 2.05 Å (Sb–O–Fe 179°) and 4 Ba (1 at 2.83, 1 at 2.85 and 2 at 2.97 Å)", "O2": "1 Sb at 2.01 Å, 1 Fe at 2.22 Å (Sb–O–Fe 179°) and 4 Ba at 2.79 to 2.96 Å"}, "shortest_distances_of_other_pairs_Å": {"Ba–Sb": 3.45, "Ba–Fe": 3.51, "Ba–Ba": 3.84, "Sb–Sb": 3.93}, "lowest_mixture_of_other_formulas": [{"formula": "Ba3Sb2O6", "space_group": "P-1", "share_of_atoms": 0.917, "formation_energy_eV_per_atom": -2.48, "structure_is_from": "the Materials Project"}, {"formula": "Fe", "share_of_atoms": 0.083}], "energy_above_that_mixture_meV_per_atom": 140}, "structure": {"cell": {"a": 10.046, "b": 5.925, "c": 7.016, "beta": 91.55}, "sites": [["Ba", "2a", 0, 0, 0], ["Ba", "4i", 0.3334, 0, 0.3593], ["Fe", "2c", 0, 0, 0.5], ["Sb", "4i", 0.332, 0, 0.8504], ["O", "4i", 0.1661, 0, 0.677], ["O", "8j", 0.0886, 0.2603, 0.3136]], "relaxed_in": "r²SCAN+U (U = 2.5 eV on Fe)", "before_relaxation": {"source": "a calculated one from the Alexandria database", "space_group": "P-3m1", "cell": {"a": 5.965, "c": 7.034}, "sites": [["Ba", "1a", 0, 0, 0], ["Ba", "2d", "1/3", "2/3", 0.3567], ["Fe", "1b", 0, 0, 0.5], ["Sb", "2d", "1/3", "2/3", 0.8487], ["O", "6i", 0.1721, 0.8279, 0.6813]]}}, "notes_on_the_results": {"notes": ["The crystal's relaxation began in space group P-3m1 with 12 atoms in the primitive cell, and didn't keep that symmetry.", "Through its 6 O, Ba1 shares faces with 2 Fe, edges with 6 Ba, and corners with 6 Ba (Ba–O–Ba 176 to 179°) and 6 Sb. Through its 9 O, Ba2 shares faces with 3 Ba, 3 Fe and 1 Sb, edges with 3 Ba and 3 Sb, and corners with 9 Ba. Through its 6 O, Fe shares faces with 8 Ba, and corners with 6 Sb. Through its 3 O, Sb shares a face with 1 Ba, edges with 3 Ba, and corners with 3 Ba and 3 Fe.", "The lowest calculated mixture of competing phases rests on the fitted energy of Fe, with which that metal's compounds are usually off by 0.1 eV for each of its atoms, and seldom by over 0.3. Alloys and other metal-rich compounds of Fe are left out in r²SCAN+U, and one of them might lower the mixture.", "Occupations of the d shells' natural orbitals, out of 1 for each spin, with U = 2.5 eV on Fe: Fe, majority 1.00 × 3, 0.99, 0.98 and minority 0.98, 0.13, 0.07, 0.05 × 2.", "The electrons with a U may settle in several states, and this is the lowest that a search found in this cell. The orbitals with a U have less symmetry than the starting structure, and the atoms were free to follow.", "The crystal comes out as a metal with its U, which suits insulators: a U favours moments, and an order of charges or orbitals that would open a gap can be missed."]}, "run_times": {"relaxation_and_ground_state": ["The learned potential PET-OMat, first guess at the structure, which DFT may not use (12 atoms): 9 s on 4 vCPUs (AMD EPYC).", "r²SCAN+U single point (12 atoms, 4×4×4 k-mesh, spin-polarised): 36 s on 4 vCPUs (AMD EPYC).", "r²SCAN+U search for the lowest filling of the orbitals, 3 runs (spin-polarised, light settings): from 19 s (24 atoms, 8 k-points) to 5.0 min (12 atoms, 18 k-points) on 4 vCPUs (AMD EPYC), summing to 6.3 min.", "r²SCAN+U single point, 10 runs: from 8 s (12 atoms, 84 k-points, light settings) to 32 s (12 atoms, 4×4×4 k-mesh, spin-polarised) on 4 vCPUs (AMD EPYC), summing to 2.9 min.", "r²SCAN+U single point, 12 runs (spin-polarised): from 11 s (24 atoms, 45 k-points, light settings) to 74 s (24 atoms, 240 k-points) on 16 vCPUs (AMD EPYC), summing to 4.8 min.", "r²SCAN+U relaxation, 4 runs (spin-polarised): from 29 s (12 atoms, 240 k-points, 4 steps) to 76 s (24 atoms, 96 k-points, 5 steps) on 16 vCPUs (AMD EPYC), summing to 3.1 min.", "r²SCAN+U single point with band energies (24 atoms, 240 k-points, bands at 326 k-points, spin-polarised): 3.5 min on 16 vCPUs (AMD EPYC).", "r²SCAN+U single point with density of states (24 atoms, 60 k-points, 480-point k-mesh for the density of states, spin-polarised): 72 s on 16 vCPUs (AMD EPYC).", "r²SCAN+U+SOC single point with density of states (24 atoms, 60 k-points, 480-point k-mesh for the density of states): 26 min on 16 vCPUs (AMD EPYC).", "Together these used 11 vCPU-hours."]}}